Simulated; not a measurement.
{"subject": "4H-SiC with Ti on 6.25% of the C sites (3.0×10²¹ cm⁻³)", "series": ["Dopants on 6.25% of the C sites of 4H-SiC (3.0×10²¹ cm⁻³)", "Ti on C in 4H-SiC"], "host": {"name": "4H-SiC", "space_group": "P6_3mc", "conventional_vectors_ang": {"a": [1.539, -2.665, 0.0], "b": [-3.078, 0.0, 0.0], "c": [0.0, 0.0, -10.077]}, "about": "Its lattice was relaxed beforehand in our DFT code, with r²SCAN.", "conduction_edge_at": "M", "valence_edge_at": "Γ"}, "cell": {"about": "One neutral dopant in a periodic cell with the undoped lattice, so the dopants form an ordered array, all of them substitutional, with no pairs, clusters or compensating defects. It doesn't show whether so much can be dissolved, or how much of it would be active in a real sample. In particular, one neutral dopant can't form a negative DX centre by taking another's electron.", "formula": "Si16C15Ti", "nearest_dopants_apart_ang": 6.2, "vectors_ang": [[6.156, 0.0, 0.0], [-3.078, 5.331, 0.0], [0.0, 0.0, 10.077]]}, "structure": {"method": "r²SCAN in VASP 6.6.1 (our patched build), on a k-mesh of 4×4×4, shifted off Γ, with our own optimiser. PBEsol first relaxed 7 starts with no symmetry in a cell of 72 atoms: the dopant on each of the 2 distinct sites, and on the best one or two, with its neighbours moved out or in, with a bond broken in either of two ways, and shaken. r²SCAN then relaxed the lowest few there, each with the symmetry that it nearly had, and the best once more with no symmetry and a bond stretched. The lowest, and up to three others that might be lower at this concentration, were then relaxed in this cell. A form with less symmetry is taken only if it's lower by about 0.03 eV. In r²SCAN, a dopant whose valence differs from the replaced atom's began with a moment, and unless one is given lost it, or was lower without it. A hybrid's own relaxation, which wasn't run, might trap a carrier that this leaves free.", "site": "C 2a, beside 4 Si (quasi-cubic)", "point_group": "m", "keeps_the_site's_symmetry": false, "dopant's_move_ang": 1.12, "bonds_ang": ["Si 2.235", "Si 2.244", "Si 2.244", "C 2.311", "C 2.322", "C 2.322", "Si 2.650"], "the_replaced_atom's_bonds_ang": ["Si 1.886", "Si 1.886", "Si 1.886", "Si 1.889"], "atoms_near_the_dopant_ang": ["Ti 0.000 0.000 0.000", "Si 0.000 1.276 -1.835", "Si -1.904 0.003 1.187", "Si 1.904 0.003 1.187", "C 0.000 -0.637 -2.222", "C 1.575 -1.675 0.328", "C -1.575 -1.675 0.328", "Si 0.000 2.506 0.863", "Si 1.545 -1.552 -1.585", "Si -1.545 -1.552 -1.585", "Si 0.000 -2.522 0.990"], "notes": ["The dopant's neighbours lie only 2.35 Å from the next dopant's, so this structure and its levels may be peculiar to this array."]}, "lattice_strain": {"method": "r²SCAN in VASP 6.6.1 (our patched build): the doped cell's stress, less the undoped cell's and corrected for the plane waves' cutoff and the forces left on its atoms, over the host's stiffness. This is the strain that would free the cell, to first order, averaged over the dopant's orientations. It includes the free carriers' own effect. The bands below are at the undoped lattice, and the gap's further change is the undoped host's under this strain, in r²SCAN.", "known_error": "Against measured lattices, for 17 dopants in Si, Ge, diamond, GaAs, GaSb and two oxides, the median error in the strain over the dopants' density was 0.25 Å³, or 9%, with every sign right, which passed our check. In those oxides, Nb's in SrTiO₃ was 1% too large, and Sn's in In₂O₃ 37% too small. It has no layered host.", "mean_linear_strain_percent": 1.37, "by_axis_percent": {"across c": 0.83, "along c": 2.451}, "linear_strain_over_the_dopants'_density_ang3": 4.53, "gap's_further_change_eV": -0.12}, "bands": {"method": "Each method is a self-consistent run in VASP 6.6.1 (our patched build) on the structure above, with a Gaussian smearing of 0.08 eV and no spin–orbit coupling. Our own script unfolds its orbitals by projecting them on the host's Bloch states. A doped cell's band edge is where most of the weight of the host's edge state has gone, so the dopant's own states may lie in the gap beyond it. Where the dopant splits degenerate states, an edge or valley is the mean of those that fold onto one k-point of the cell. Changes are from the same cell with no dopant, and an edge's own shift is against the mean potential at the cores of the host's atoms beyond the dopant's neighbours. A share on an atom is that of the weight within all the atoms' spheres. Carriers count as free where over half of their orbital (or 35%, if that gives a whole number of them) lies on the host's few states nearest the edge, or nearly all on its nearest dozen, and the edge itself holds some. Two filled orbitals that share one such state evenly count as one. The plane waves reach 430 eV, with the PAW files C_GW, Si_GW and Ti_sv. Levels are from the doped cell's valence edge, and their ranges are over the k-points that were run. The dopant's own are the states with over a quarter of their weight on it, within the energies that were looked at. For these levels, an edge that isn't well defined is taken as the undoped cell's, aligned by the potential at the cores, or, in a cell with no free carriers or partly filled band, as its lowest empty level, if that is higher.", "known_error": "For 11 isovalent dopants in tetrahedral hosts and In₂O₃, HSE06's change of gap, with the lattice free, always had the measured sign, and a median error of 0.02 eV, or 18% (15 to 34% in the meta-GGAs). It missed our check on the differences between one host's dopants. In our tests on F in ZnO and Al in Si, a cutoff of 620 eV with finer grids moved the meta-GGAs' change of gap, Fermi level and mass by at most 1%. For Al in 54 atoms of Si, a finer k-mesh moved HSE06's by 3%, 1% and under 1%. The array's shape matters. For 147 dopants in two shapes of cell, scaled to one concentration, r²SCAN's change of gap differed by a median of 0.012 eV (28% of it), and for one in ten by over 0.04 eV, or more than its own size.", "HSE06, a screened hybrid": {"k_mesh": "3×3×3, through Γ", "spin": "It was run without spin.", "outcome": "It gives no free carriers.", "undoped_gap_eV": 3.137, "conduction_edge": {"note": "It isn't well defined, since the dopant spreads its weight over levels that lie well apart.", "split_between": [{"shift_eV": -1.463, "weight_percent": 9}, {"shift_eV": -0.17, "weight_percent": 24}, {"shift_eV": -0.085, "weight_percent": 17}, {"shift_eV": 0.72, "weight_percent": 7}, {"shift_eV": 0.806, "weight_percent": 8}]}, "valence_edge": {"shift_eV": -0.278, "weight_kept_percent": 72, "on_the_dopant_percent": 2.6, "split_between": [{"shift_eV": -0.277, "weight_percent": 37}, {"shift_eV": -0.235, "weight_percent": 32}]}, "gap_between_the_cell's_filled_and_empty_bands_at_the_k_points_run_eV": 0.619, "impurity_bands_in_the_gap": [{"mean_eV": 0.91, "range_eV": [0.69, 1.2], "filled_percent": 100, "on_the_dopant_percent": 37, "on_its_neighbours_percent": 32, "can_hold_electrons": 2}, {"mean_eV": 1.74, "range_eV": [1.65, 2.06], "filled_percent": 100, "on_the_dopant_percent": 47, "on_its_neighbours_percent": 24, "can_hold_electrons": 2}, {"mean_eV": 2.39, "range_eV": [1.95, 2.62], "filled_percent": 100, "on_the_dopant_percent": 53, "on_its_neighbours_percent": 21, "can_hold_electrons": 2}], "dopant's_own_levels": [{"shell": "d", "lies": "in the gap", "mean_eV": 0.92, "range_eV": [0.69, 1.2], "filled_percent": 100, "on_the_dopant_percent": 37}, {"shell": "d", "lies": "in the gap", "mean_eV": 1.82, "range_eV": [1.65, 2.07], "filled_percent": 100, "on_the_dopant_percent": 49}, {"shell": "d", "lies": "in the gap", "mean_eV": 2.57, "range_eV": [2.55, 2.62], "filled_percent": 100, "on_the_dopant_percent": 54}, {"shell": "d", "lies": "in the conduction band", "mean_eV": 4.42, "range_eV": [3.32, 6.26], "filled_percent": 0, "on_the_dopant_percent": 40}], "energies_looked_at_eV": [-1.1, 6.9]}, "r²SCAN, a meta-GGA": {"k_mesh": "6×6×6, shifted off Γ", "spin": "It was run without spin.", "outcome": "It gives no free carriers.", "undoped_gap_eV": 2.605, "conduction_edge": {"note": "It isn't well defined, since the dopant spreads its weight over levels that lie well apart.", "split_between": [{"shift_eV": -1.132, "weight_percent": 10}, {"shift_eV": -0.185, "weight_percent": 21}, {"shift_eV": -0.07, "weight_percent": 16}, {"shift_eV": 0.736, "weight_percent": 7}]}, "valence_edge": {"shift_eV": -0.27, "weight_kept_percent": 72, "on_the_dopant_percent": 2.6}, "gap_between_the_cell's_filled_and_empty_bands_at_the_k_points_run_eV": 0.15, "impurity_bands_in_the_gap": [{"mean_eV": 0.85, "range_eV": [0.44, 1.15], "filled_percent": 100, "on_the_dopant_percent": 36, "on_its_neighbours_percent": 33, "can_hold_electrons": 2}, {"mean_eV": 1.67, "range_eV": [1.56, 1.9], "filled_percent": 100, "on_the_dopant_percent": 46, "on_its_neighbours_percent": 25, "can_hold_electrons": 2}, {"mean_eV": 2.21, "range_eV": [1.81, 2.54], "filled_percent": 100, "on_the_dopant_percent": 56, "on_its_neighbours_percent": 19, "can_hold_electrons": 2}], "dopant's_own_levels": [{"shell": "d", "lies": "in the gap", "mean_eV": 0.86, "range_eV": [0.44, 1.15], "filled_percent": 100, "on_the_dopant_percent": 36}, {"shell": "d", "lies": "in the gap", "mean_eV": 1.96, "range_eV": [1.56, 2.54], "filled_percent": 100, "on_the_dopant_percent": 51}, {"shell": "d", "lies": "in the conduction band", "mean_eV": 3.93, "range_eV": [2.7, 6.72], "filled_percent": 0, "on_the_dopant_percent": 42}], "energies_looked_at_eV": [-1.1, 6.4]}, "TASK, a meta-GGA made for band gaps": {"k_mesh": "6×6×6, shifted off Γ", "spin": "It was run without spin.", "outcome": "It gives no free carriers.", "undoped_gap_eV": 2.955, "conduction_edge": {"note": "It isn't well defined, since the dopant spreads its weight over levels that lie well apart.", "split_between": [{"shift_eV": -1.331, "weight_percent": 10}, {"shift_eV": -0.218, "weight_percent": 21}, {"shift_eV": -0.06, "weight_percent": 17}, {"shift_eV": 0.765, "weight_percent": 8}]}, "valence_edge": {"shift_eV": -0.281, "weight_kept_percent": 73, "on_the_dopant_percent": 2.6, "split_between": [{"shift_eV": -0.283, "weight_percent": 37}, {"shift_eV": -0.239, "weight_percent": 32}]}, "gap_between_the_cell's_filled_and_empty_bands_at_the_k_points_run_eV": 0.247, "impurity_bands_in_the_gap": [{"mean_eV": 0.91, "range_eV": [0.52, 1.23], "filled_percent": 100, "on_the_dopant_percent": 36, "on_its_neighbours_percent": 32, "can_hold_electrons": 2}, {"mean_eV": 1.79, "range_eV": [1.66, 2.06], "filled_percent": 100, "on_the_dopant_percent": 46, "on_its_neighbours_percent": 25, "can_hold_electrons": 2}, {"mean_eV": 2.4, "range_eV": [1.95, 2.77], "filled_percent": 100, "on_the_dopant_percent": 56, "on_its_neighbours_percent": 19, "can_hold_electrons": 2}], "dopant's_own_levels": [{"shell": "d", "lies": "in the gap", "mean_eV": 0.92, "range_eV": [0.52, 1.23], "filled_percent": 100, "on_the_dopant_percent": 37}, {"shell": "d", "lies": "in the gap", "mean_eV": 2.12, "range_eV": [1.66, 2.77], "filled_percent": 100, "on_the_dopant_percent": 52}, {"shell": "d", "lies": "in the conduction band", "mean_eV": 4.48, "range_eV": [3.03, 7.9], "filled_percent": 0, "on_the_dopant_percent": 42}], "energies_looked_at_eV": [-1.1, 6.7]}, "LAK, a meta-GGA made for gaps and bonding": {"k_mesh": "6×6×6, shifted off Γ", "spin": "It was run without spin.", "outcome": "It gives no free carriers.", "undoped_gap_eV": 3.008, "conduction_edge": {"note": "It isn't well defined, since the dopant spreads its weight over levels that lie well apart.", "split_between": [{"shift_eV": -1.376, "weight_percent": 10}, {"shift_eV": -0.245, "weight_percent": 20}, {"shift_eV": -0.1, "weight_percent": 17}, {"shift_eV": 0.021, "weight_percent": 8}, {"shift_eV": 0.638, "weight_percent": 8}]}, "valence_edge": {"shift_eV": -0.265, "weight_kept_percent": 73, "on_the_dopant_percent": 2.4}, "gap_between_the_cell's_filled_and_empty_bands_at_the_k_points_run_eV": 0.27, "impurity_bands_in_the_gap": [{"mean_eV": 0.92, "range_eV": [0.54, 1.22], "filled_percent": 100, "on_the_dopant_percent": 36, "on_its_neighbours_percent": 33, "can_hold_electrons": 2}, {"mean_eV": 1.77, "range_eV": [1.65, 2.05], "filled_percent": 100, "on_the_dopant_percent": 46, "on_its_neighbours_percent": 26, "can_hold_electrons": 2}, {"mean_eV": 2.37, "range_eV": [1.95, 2.74], "filled_percent": 100, "on_the_dopant_percent": 56, "on_its_neighbours_percent": 20, "can_hold_electrons": 2}, {"mean_eV": 3.2, "range_eV": [3.01, 3.47], "filled_percent": 0, "on_the_dopant_percent": 51, "on_its_neighbours_percent": 15, "can_hold_electrons": 2}], "dopant's_own_levels": [{"shell": "d", "lies": "in the gap", "mean_eV": 0.93, "range_eV": [0.54, 1.22], "filled_percent": 100, "on_the_dopant_percent": 36}, {"shell": "d", "lies": "in the gap", "mean_eV": 2.1, "range_eV": [1.65, 2.74], "filled_percent": 100, "on_the_dopant_percent": 51}, {"shell": "d", "lies": "in the conduction band", "mean_eV": 4.26, "range_eV": [3.01, 7.46], "filled_percent": 0, "on_the_dopant_percent": 42}], "energies_looked_at_eV": [-1.1, 6.8]}, "agreement": "The methods agree on the number of free carriers."}, "run_times": ["PBEsol relaxation of a doped cell in VASP, 7 runs (72 atoms): 464 to 814 s each on 8 vCPUs (AMD EPYC, Intel Xeon).", "r²SCAN relaxation of a doped cell in VASP, 4 runs (32 to 72 atoms): 475 to 904 s each on 16 vCPUs (AMD EPYC, Intel Xeon).", "r²SCAN relaxation of a doped cell in VASP (72 atoms): 1,175 s on 32 vCPUs (AMD EPYC).", "r²SCAN stress of the doped cell in VASP (32 atoms): 742 s on 16 vCPUs (AMD EPYC).", "r²SCAN stress of the undoped cell in VASP (32 atoms): 356 s on 8 vCPUs (AMD EPYC).", "r²SCAN bands of the doped cell in VASP (32 atoms): 499 s on 16 vCPUs (AMD EPYC).", "r²SCAN bands of the undoped cell in VASP (32 atoms): 197 s on 16 vCPUs (AMD EPYC).", "TASK bands of the doped cell in VASP (32 atoms): 745 s on 16 vCPUs (AMD EPYC).", "TASK bands of the undoped cell in VASP (32 atoms): 255 s on 16 vCPUs (AMD EPYC).", "LAK bands of the doped cell in VASP (32 atoms): 490 s on 16 vCPUs (AMD EPYC).", "LAK bands of the undoped cell in VASP (32 atoms): 255 s on 16 vCPUs (AMD EPYC).", "HSE06 bands of the doped cell in VASP (32 atoms): 1,274 s on 32 vCPUs (Intel Xeon).", "HSE06 bands of the undoped cell in VASP (32 atoms): 1,070 s on 32 vCPUs (Intel Xeon)."]}